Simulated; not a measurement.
{"formula": "NdS2", "space_group": "P4/nmm", "property": "plasma frequency and Fermi velocity", "method": {"name": "r²SCAN", "program": "Our DFT code and BoltzTraP2 26.3.1", "known_error": "In our tests on 28 metals, its plasma frequencies missed the measured ones by 13% in the median and were mostly too high, most of all in the magnets Fe and FeSn, at 1.7 and 2.6 times the measured."}, "notes": ["BoltzTraP2 interpolated the bands from 6636 irreducible k-points. The sums over the Fermi surface are at 300 K, without spin–orbit coupling. The plasma frequency is Drude's, unscreened. All electrons are taken to have one mean free path λ, which isn't calculated. Correlations that make electrons heavier are left out.", "The remaining notes are on the crystal's structure and ground state.", "A real form can lie above another if it is made at high pressure or temperature. DFT can also misrank two forms, as r²SCAN puts rutile above anatase, and hcp Co above bcc.", "Nd is calculated as trivalent, with its 4f electrons held in the core, so their moment and levels are left out. Its PAW file is pslibrary's, regenerated with an added f projector that was set by agreement with VASP."], "caution": "The crystal's structure or ground state is in some doubt; see the notes after the results.", "structure": {"origin_choice": 2, "cell": {"a": 3.981, "c": 8.199}, "sites": [["Nd", "2c", 0.25, 0.25, 0.2739], ["S", "2a", 0.75, 0.25, 0], ["S", "2c", 0.25, 0.25, 0.6334]], "relaxed_in": "r²SCAN", "starting_structure": "a calculated one from the Materials Project"}, "values": {"plasma_frequency_eV": 5.08, "rms_fermi_velocity_1e5_m_per_s": 11.9, "resistivity_times_mean_free_path_1e-16_ohm_m2": 22.6, "lowest_plasma_frequency_eV": 0.25, "highest_plasma_frequency_eV": 6.22, "resistivity_times_mean_free_path_along_best_axis_1e-16_ohm_m2": 15.1, "resistivity_times_mean_free_path_along_worst_axis_1e-16_ohm_m2": null}, "ground_state": {"method": "r²SCAN", "program": "our DFT code", "energy_above_hull_meV_per_atom": 94, "magnetic_order_without_4f_moments": "none"}, "notes_on_the_results": {"notes": ["The plasma frequency is 6.22 eV in the ab plane and 0.25 along c, with a root mean square of 5.08. On their own k-mesh, these sums have 0.15 states per eV and atom at the Fermi level.", "The resistivity times λ is 15.1 × 10⁻¹⁶ Ω m² in the ab plane and 9200 along c, with a harmonic mean of 22.6. A product of over 999 isn't given as a value, since it is only rough, and the k-mesh's noise can make it far too low.", "The remaining notes are on the crystal's structure and ground state.", "The crystal lies 94 meV per atom above another structure of this formula, one from the Materials Project in space group P2_1/c."]}, "run_times": {"this_property": ["Our DFT code, r²SCAN single point with band energies, 2 runs (6 atoms, 384 k-points): 8 s (bands at 65 k-points) and 10 s (bands at 164 k-points) on 4 vCPUs (AMD EPYC).", "Our DFT code, r²SCAN single point with band energies, 11 runs (6 atoms, 384 k-points): from 5 s (bands at 369 k-points) to 20 s (bands at 2,465 k-points) on 16 vCPUs (AMD EPYC), summing to 2.0 min.", "BoltzTraP2, band interpolation and Boltzmann transport, 5 runs (6 atoms, 2 bands): from 7 s (65 irreducible k-points) to 57 s (2,465 irreducible k-points) on 4 vCPUs (AMD EPYC), summing to 89 s.", "BoltzTraP2, band interpolation and Boltzmann transport (6 atoms, 2 bands, 6,636 irreducible k-points): 3.9 min on 32 vCPUs (AMD EPYC).", "Together these used 2.7 vCPU-hours."]}}